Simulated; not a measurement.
{"formula": "Ce2Br3Cl2", "space_group": "C2/m", "property": "magnetic ordering temperature, exchange couplings and magnons", "method": {"name": "r²SCAN+U (U = 1 eV on Ce) fit to collinear orders' energies, with a classical Monte Carlo", "program": "The DFT code and UppASD 6.0.2", "known_error": "Our tests had too few crystals with such spins to give its error."}, "notes": ["The couplings are from the energies of collinear orders, with the relaxed crystal held. 24 runs were made, in cells of up to 28 atoms. The k-meshes have 60 to 200 points.", "The Curie–Weiss temperature is much rougher than an ordering temperature, and can have the wrong sign where couplings compete.", "With the same couplings, quantum spins S would have mean-field and Curie–Weiss temperatures (S + 1)/S times as large as these classical ones.", "With a U the couplings and magnons may still be too strong. Classical spins order too low, which can hide that in the temperature.", "The remaining notes are on the crystal's structure and ground state.", "In our tests on UO₂, CeO₂ and CeF₃, the gap in r²SCAN+U was about 1 to 3 eV too narrow (against the measured gaps in Chen and Kaltsoyannis, J. Phys. Chem. C 126, 11426, 2022; Lukens et al., Chemical Science, 2023; and Itoh et al., Journal of Luminescence, 2009).", "r²SCAN+U can choose the wrong magnetic order, or give one to a crystal that really has none."], "caution": "Some of these results are doubtful; see the notes after them.", "values": {"neel_temperature_K": null}, "structure": {"cell": {"a": 12.964, "b": 4.267, "c": 8.137, "beta": 107.89}, "sites": [["Ce", "4i", 0.3225, 0, 0.7927], ["Br", "2a", 0, 0, 0], ["Br", "4i", 0.1293, 0, 0.4495], ["Cl", "4i", 0.3197, 0, 0.1649]], "relaxed_in": "r²SCAN+U (U = 1 eV on Ce)", "starting_structure": "a calculated one from the Alexandria database"}, "ground_state": {"method": "r²SCAN+U", "program": "dft", "energy_above_hull_meV_per_atom": 8, "magnetic_order": "antiferromagnetic"}, "notes_on_the_results": {"notes": ["The fit is too poor for any of the figures below to be given as a value. Such a misfit comes from couplings of more than two spins, from orbitals that are filled differently in different orders, or from longer couplings than could be fitted.", "They are fitted to E = −Σ J e·e over pairs of unit vectors, so a positive J favours parallel spins. There are 7 couplings, out to 7.6 Å, which take in those of longer bonds. Of the couplings, 6 are too small to tell from none, and taken as none. The model lacks a coupling between spins two steps apart along a row of neighbours, at 8.5 Å. The fit misses the energies by 6.1 meV per spin, where those energies span 17 meV per spin. The spins are Ce 1.5 μB, by the orders' net moments. In this method it is a metal, whose couplings can reach much further than these cells show, so the fit is rougher than an insulator's. Spin–orbit coupling is left out, and the functional describes the f moments of Ce badly, so what follows may be far from the truth.", "The chief couplings in meV, each with the first atom's number of such neighbours: Ce–Ce +3.45 (1 at 4.80 Å).", "All of one atom's couplings add up to: Ce +3.45 meV.", "In the model this order is stable against every small turn, so no spiral, canting or other order lies lower.", "In a classical Monte Carlo (UppASD) it is disordered even at a twenty-fifth of the 13 K of mean field, so no ordering temperature or magnons are given. Its couplings of over a twentieth of the strongest join the spins only into small groups. The Curie–Weiss temperature is +13 K.", "The remaining notes are on the crystal's structure and ground state.", "Against the structure on which the magnetic orders were first compared, the lowest one's relaxation strains the crystal by up to 1.3%."]}, "run_times": {"this_property": ["r²SCAN+U single point, 22 runs (spin-polarised): from 1.7 min (14 atoms, 96 k-points) to 2.0 h (28 atoms, 60 k-points) on 16 vCPUs, summing to 12 h.", "r²SCAN+U single point, 2 runs (28 atoms, 60 k-points, spin-polarised): 35 to 58 min each on 32 vCPUs (Intel Xeon).", "r²SCAN+U single point, with its SCF unconverged, 3 runs (28 atoms, 60 k-points, spin-polarised): 11 min to 2.5 h each on 16 vCPUs (Intel Xeon), summing to 3.0 h.", "UppASD, classical Heisenberg Monte Carlo temperature scan with the model's ground state and spin waves (4 spins and 2 couplings per cell, supercells of some thousands of spins): 8 s on 16 vCPUs (AMD EPYC).", "Together these used 292 vCPU-hours."]}}